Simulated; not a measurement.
{"formula": "MnInCrO4", "space_group": "Imma", "property": "lattice thermal conductivity", "of": {"temperature_K": 600}, "method": {"name": "the phonons' Boltzmann equation with three-phonon, four-phonon and isotope scattering but none by spins, and wave-like tunnelling between branches, on forces from r²SCAN+U", "program": "The DFT code, phono3py 4.13 and FourPhonon 1.3, with our own scripts for the force constants", "known_error": "In our test of r²SCAN near 300 K on 44 crystals that are bonded in three dimensions, it lay typically 13% above single crystals' measured values and 50% above polycrystals', and one in ten was off by a factor of 2. None of those was a metal or a magnet, or held hydrogen."}, "notes": ["The crystal is taken as perfectly ordered, and any mixing of its elements on one kind of site, as in a solid solution, would usually lower the conductivity, and greatly if their masses differ widely.", "The conductivity is a mean over directions, for the perfect lattice as it is at 0 K, whether or not that survives to this temperature.", "The force constants were fitted to the forces in 50 randomly displaced supercells, with Born charges found by perturbation theory with PBEsol+U, on the crystal as relaxed in that, with a U of 2.8 eV on Cr and 3.9 eV on Mn.", "The strongest bonds set the cubic forces' share, which says little of a loosely held atom.", "The carriers' medians are weighted by the heat that each mode carries, and that of the free path needn't be the product of the other two. These medians follow whichever modes still carry the heat, so more scattering can raise them.", "Branches are counted from the lowest at each wavevector.", "The phonons' mesh has 630 wavevectors, and a listed mode's share of the heat is that of all its equivalent wavevectors together. The modes nearest Γ also stand for the longer waves that the mesh misses, so their shares, and those of the lowest frequencies, depend on the mesh.", "Tunnelling between branches is in the conductivity, and is left out of the shares of the heat and of the medians.", "An element's sites are numbered in the order in which the structure lists them.", "The heat capacity and the diffusivity too are the vibrations' alone.", "Wavevectors q are in the reciprocal axes of the conventional cell.", "The remaining notes are on the crystal's structure and ground state.", "In our tests on oxides, the gap in r²SCAN with a U missed measured ones by 0.5 eV on average, and was about as often too wide as too narrow.", "r²SCAN+U can choose the wrong magnetic order, or give one to a crystal that really has none."], "structure": {"cell": {"a": 6.075, "b": 6.29, "c": 8.777}, "sites": [["Mn", "4e", 0, 0.25, 0.6263], ["In", "4a", 0, 0, 0], ["Cr", "4c", 0.25, 0.25, 0.25], ["O", "8h", 0, 0.0344, 0.247], ["O", "8i", 0.2393, 0.25, 0.021]], "relaxed_in": "r²SCAN+U (U = 1.7 eV on Mn and 1 eV on Cr)", "starting_structure": "a calculated one from the Alexandria database"}, "values": {"conductivity_W_per_m_K": 9.7, "conductivity_by_axis_W_per_m_K": {"a": 10, "b": 9.7, "c": 9.2}, "isotopically_pure_conductivity_W_per_m_K": 9.8, "conductivity_in_100_nm_grains_W_per_m_K": 5.4, "conductivity_by_axis_within_one_100_nm_grain_W_per_m_K": {"a": 5.9, "b": 5.5, "c": 4.8}, "frequency_below_which_heat_is_carried_in_100_nm_grains_cm-1": {"50%": 80, "90%": 246}, "percent_of_heat_by_the_lowest_three_branches_in_100_nm_grains": 69, "lattice_thermal_diffusivity_mm2_per_s": 3.0, "isochoric_heat_capacity_MJ_per_m3_K": 3.23, "heat_carriers": {"median_free_path_nm": 74, "median_speed_km_per_s": 3.2, "median_lifetime_ps": 21, "percent_of_heat_capacity_that_carries_half_the_heat": 0.46}, "frequency_below_which_heat_is_carried_cm-1": {"50%": 61, "90%": 180}, "percent_of_heat_by_frequency_cm-1": {"0 to 50": 39, "50 to 100": 41, "100 to 150": 7, "150 to 200": 4, "200 to 250": 4, "250 to 300": 1, "over 300": 4}, "percent_of_heat_by_branch": {"1": 27, "2": 35, "3": 20, "4": 2, "5": 3, "6": 1, "7 to 42": 12}, "modes_that_carry_the_most_heat": [{"branch": 2, "at": "q = (1/9, 0, 0)", "equivalent_wavevectors": 2, "frequency_cm-1": 21, "speed_km_per_s": 3.5, "lifetime_ps": 240, "percent_of_heat": 3.7}, {"branch": 2, "at": "q = (0, 1/7, 0)", "equivalent_wavevectors": 2, "frequency_cm-1": 28, "speed_km_per_s": 3.6, "lifetime_ps": 130, "percent_of_heat": 3.0}, {"branch": 3, "at": "q = (1/9, 0, 0)", "equivalent_wavevectors": 2, "frequency_cm-1": 40, "speed_km_per_s": 6.3, "lifetime_ps": 58, "percent_of_heat": 2.9}, {"branch": 2, "at": "q = (1/9, 1/7, 1/5)", "equivalent_wavevectors": 8, "frequency_cm-1": 44, "speed_km_per_s": 3.5, "lifetime_ps": 46, "percent_of_heat": 2.8}, {"branch": 3, "at": "q = (0, 1/7, 0)", "equivalent_wavevectors": 2, "frequency_cm-1": 51, "speed_km_per_s": 6.7, "lifetime_ps": 35, "percent_of_heat": 2.6}, {"branch": 2, "at": "q = (0, 0, 1/5)", "equivalent_wavevectors": 2, "frequency_cm-1": 28, "speed_km_per_s": 3.5, "lifetime_ps": 120, "percent_of_heat": 2.6}, {"branch": 1, "at": "q = (1/9, 1/7, 0)", "equivalent_wavevectors": 4, "frequency_cm-1": 34, "speed_km_per_s": 3.4, "lifetime_ps": 83, "percent_of_heat": 2.6}, {"branch": 1, "at": "q = (0, 0, 1/5)", "equivalent_wavevectors": 2, "frequency_cm-1": 26, "speed_km_per_s": 3.4, "lifetime_ps": 130, "percent_of_heat": 2.6}], "heat_capacity_weighted_anharmonic_linewidth_percent_of_frequency": 2.3, "cubic_forces_at_classical_thermal_displacements_percent_of_harmonic": 23, "four_phonon_percent_of_heat_carrying_phonons_scattering": 8, "tunnelling_percent_of_conductivity": 4}, "ground_state": {"method": "r²SCAN+U", "program": "dft", "energy_above_hull_meV_per_atom": 36, "magnetic_order": "antiferromagnetic"}, "notes_on_the_results": {"notes": ["The forces are those of the antiferromagnetic state that was calculated, at 0 K. Its spins then have less symmetry than the crystal, so the fit averages the force constants over their domains, and misses the harmonic forces by 1.1%. Heat that the spins carry is left out, and so is their scattering of phonons. That scattering would lower the lattice's part, above all where the spins are disordered. In our test at 300 K, MnF₂, MnO and MnTe, and NiO and Fe₂O₃ with a U, came out at 0.7 to 1.4 times their measured conductivities, but Cr₂O₃ at 3.4 times.", "The conductivity would be 8% higher without four-phonon scattering, and unchanged in the relaxation-time approximation.", "Our own correction for the longest sound waves, which phono3py's mesh samples poorly, gives 16% of the conductivity.", "The grains' walls are taken to scatter every phonon. The conductivity in grains includes 0.41 W/(m K) of tunnelling, which was calculated again with the walls' scattering added to the modes' widths. The values by axis within one grain include tunnelling.", "Tunnelling isn't calculated again for the mean values without four-phonon scattering and with one isotope of each element, but is held at 0.41 W/(m K).", "By the fitted force constants, the lowest optical mode at Γ is 108 cm⁻¹, with 80% of its kinetic energy on In and 12% on Cr; and the lowest mode of the waves that double the cell, at q = (0, 1/2, 1/2), is 73 cm⁻¹, moving the atoms mostly along a, with 51% of its kinetic energy on In, 18% on O (10% on O2), 16% on Cr and 15% on Mn. A mode can be low because its atoms are heavy, so these shares needn't show which atom is held most loosely.", "A separate calculation of its harmonic spectrum, by frozen waves, found no imaginary mode at its own wavevectors."]}, "run_times": {"this_property": ["Drawing of randomly displaced supercells: 2 s on 4 vCPUs (AMD EPYC).", "r²SCAN+U single point, 54 runs (spin-polarised): from 14 s (84 atoms, 2 k-points) to 90 s (140 atoms, 6 k-points) on 16 vCPUs (AMD EPYC), summing to 37 min.", "PBEsol+U single point (28 atoms, 30 k-points, spin-polarised): 23 s on 4 vCPUs (AMD EPYC).", "PBEsol+U single point (28 atoms, 108 k-points, spin-polarised): 16 s on 16 vCPUs (AMD EPYC).", "PBEsol+U relaxation (28 atoms, 30 k-points, spin-polarised, 4 steps): 18 s on 16 vCPUs (AMD EPYC).", "PBEsol+U single point with band energies, 3 runs (28 atoms, 108 k-points, spin-polarised): from 16 s (bands at 11 k-points) to 36 s (bands at 78 k-points) on 16 vCPUs (AMD EPYC), summing to 73 s.", "PBEsol+U DFPT permittivity and Born charges with their ground state (28 atoms, 64 k-points, further k-points of its own for the field's response, spin-polarised): 1.9 min on 16 vCPUs (AMD EPYC).", "phono3py and FourPhonon, phonon Boltzmann transport with three-phonon scattering and randomly sampled four-phonon processes, after a fit of force constants to given forces (14 atoms, 630 three-phonon q-points): 5.8 min on 16 vCPUs (AMD EPYC).", "Together these used 12 vCPU-hours."]}}